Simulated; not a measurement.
{"formula": "LaCo2B6", "space_group": "Immm", "property": "optical response and colour of a metal", "method": {"name": "r²SCAN", "program": "dft", "known_error": "In our tests on 21 metals, its reflectance near 633 nm missed the measured one by 4 percentage points in the median, but by 19 to 28 in copper, TiN and AuAl₂, and in an earlier test by 38 in VN."}, "notes": ["The spectrum is that of independent particles, without local fields or spin–orbit coupling. The free electrons' damping isn't calculated, but taken as 0.1 eV. The transitions between bands are smeared by 0.1 eV, and their lifetimes, which would smooth peaks and dips, are left out.", "A reflectance is a flat surface's at normal incidence, and the colour is that of its mirror reflection in daylight. They and ε are means over polarisations. The film is free-standing and has that mean ε, and the sunlight is AM1.5G. The sphere is far smaller than the wavelength, and a value for a range is a mean over photon energy. The dip is the lowest clear local minimum from 390 to 750 nm, and its place is only rough.", "r²SCAN misplaces the f levels of La, so the transitions from or to them are unreliable.", "The lowest plasmon is taken as the first energy at which ε₁ rises through zero with an ε₂ under 2, or under 5 if that zero is sharp. The strongest peak of energy loss can lie far higher. Over 8 eV ε₁ often grazes zero, so the plasmon can be many eV wide, and another zero could have counted. Its energy hasn't been tested against measurement.", "The remaining notes are on the crystal's structure and ground state.", "r²SCAN puts the magnetic metals Cr, Fe and Co too low in energy beside many of their compounds, so one that has been made can seem unstable, most of all where that element is among its competing phases."], "structure": {"cell": {"a": 3.166, "b": 6.365, "c": 8.263}, "sites": [["La", "2a", 0, 0, 0], ["Co", "4j", 0.5, 0, 0.3387], ["B", "4h", 0, 0.1378, 0.5], ["B", "8l", 0, 0.2307, 0.3035]], "relaxed_in": "r²SCAN", "starting_structure": "a calculated one from the Alexandria database"}, "values": {"unscreened_plasma_energy_of_free_electrons_eV": 2.82, "least_unscreened_plasma_energy_over_polarisations_eV": 1.71, "polarisation_of_plasmon_and_onset": "along b", "lowest_plasmon_eV": 17.82, "interband_onset_eV": null, "reflectance_percent": {"450 nm": 39, "550 nm": 45, "633 nm": 50, "650 nm": 51}, "permittivity_at_633_nm": {"ε1": 2.3, "ε2": 17}, "dip_in_reflectance": {"wavelength_nm": 420, "reflectance_percent": 38}, "interband_ε2": {"0.5 eV": 31, "0.75 eV": 35, "1 eV": 23, "1.25 eV": 23, "1.5 eV": 24, "2 eV": 17, "3 eV": 10, "5 eV": 9.4}, "colour_CIELAB": {"L*": 74, "a*": 2, "b*": 8, "C*": 8}, "sunlight_absorbed_by_an_opaque_piece_percent": 50, "daylight_through_a_10_nm_film_percent": 31, "width_of_hyperbolic_range_eV": 0.0, "absorption_of_a_small_sphere_in_water_um2_per_um3": {"400 to 700 nm": 15, "700 to 1350 nm": 5.1}, "mean_interband_ε2_from_800_to_2500_nm": 27}, "ground_state": {"method": "r²SCAN", "program": "dft", "energy_above_hull_meV_per_atom": 113, "magnetic_order": "none"}, "notes_on_the_results": {"notes": ["The free electrons' plasma energy is 2.82 eV (2.7 along a, 3.7 along b and 1.7 along c). The plasmon is given for light polarised along b, where the crystal conducts best. That polarisation's ε₁ first rises through zero at 0.47 eV, but with an ε₂ of 43 that is too damped to count as a plasmon. The lowest zero that is sharp, or has little loss, is the plasmon at 17.82 eV.", "Up to 8 eV, the mean ε₂ of the transitions between bands has a local peak of 14 at 3.7 eV. For light polarised along b, the ε₂ of the transitions between bands is already over 1 at 0.3 eV, the lowest energy that is looked at, so no onset is given. A clear window, in which it stays under 1 just above the plasmon, is looked for only where the plasmon lies under 5 eV.", "At 633 nm, by axis, ε is 8.8 + 16i along a, 0.97 + 17i along b and −2.7 + 19i along c. Depending on the polarisation, it reflects 44% along a, 50% along b and 56% along c, a contrast of 11 points by the unrounded values.", "The absorption of a small sphere of it in water has no strong, clear peak between 0.5 and 5 eV, but rises to 43 μm² per μm³ by 5 eV. The sphere's plasmon needs ε₁ near −3.5 and a small ε₂.", "From 5.25 eV to 8 eV, the highest that is looked at, ε₁ is negative for one polarisation and positive for another, and that is the widest of several such stretches. But to count as hyperbolic it has to be larger in size than ε₂ in both, and no such range is 0.05 eV wide. Within that stretch it comes nearest at 5.44 eV, where ε is −1.9 + 10i along a, −0.56 + 9.5i along b and 3.7 + 7.2i along c."]}, "run_times": {"this_property": ["r²SCAN single point with independent-particle optics (9 atoms, 864 k-points, 432-point k-mesh for the optics, 84 bands, k·p interpolation between the k-points): 92 s on 4 vCPUs (Intel Xeon)."]}}